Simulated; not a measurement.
{"material": "GaN with Yb on 25% of the cation sites, stress-free", "series": ["GaN with 12 X on cation sites, in a cell of 48 formula units, stress-free: the element X changes", "GaN with n Yb on cation sites, in a cell of 48 formula units, stress-free: the number n changes"], "method": "Plane-wave PAW DFT in our DFT code, with static nuclei, in a neutral periodic cell of 48 formula units, Ga36Yb12N48. Structures were searched with the learned potential PET-MAD, which also proposed the steps, and relaxed on r²SCAN+rVV10's forces at the k-point (¼, ¼, ¼). Values in r²SCAN, PBEsol and LDA are each relaxed again in that functional, on its own lattice, and HSE06's are single points on the r²SCAN+rVV10 structures. Energies, gaps and charges are taken on four k-points that include Γ, after a search for lower electronic states, which also tries spin in the main method, and in the others if the gap is narrow. A gap is between the last filled and the first empty level there, a defect's included. The smooth cutoff is centred at 570 eV, or 510 eV in HSE06. The cell's size and c/a are free, and it keeps its hexagonal shape. The cations are in one fixed quasi-random arrangement. The 4f shell of Yb is held in the core. Coordinations are Hoppe's effective ones, with their weighted bond lengths. The dopants' and vacancies' sites aren't searched again in the reversed state, so it can differ in energy. Uniform reversal is a climbing elastic band on which the columns of atoms along c are held in step. The atoms are otherwise free. A barrier is its top over the starting state. That top wasn't tested for a second unstable direction, so a lower way may lie beside it. The polarisation is half the charge that a reversal moves along c, by Berry phases. Those phases, and the images' and the reversed state's energies, are at (¼, ¼, ¼). The steepest slope is the field along c at which the band's own path would run downhill throughout. Nothing is relaxed in a field, so it only estimates the intrinsic coercive field. Real films switch by nuclei and moving walls, at lower fields. The free path holds no atoms, and its barrier depends on the cell's size. It was searched with PET-MAD, on which its way between the saddles rests. The other methods have only the saddle that is highest in the main one.", "known_errors": ["The checks against measurements give mean differences, for r²SCAN+rVV10 unless another method is named. Our marks were set beforehand. A value's is in brackets, and changes between compositions or stresses have to be within 50% of their size, with 80% going the right way.", "The polarisation, against the remanent one of AlScN, AlBN, AlYN, AlGdN, GaScN and ZnMgO films: 7% off on 15 values (mark 10%); the changes are 37% off; 6 of 6 go the right way. This met our marks.", "The steepest slope of a uniform reversal's energy against its polarisation, in stress-free cells, against alloy films' coercive fields: 4.0 times as large on 9 values (mark 50%). This missed our marks. In clamped AlScN it's 6 times. Films switch by nuclei and moving walls.", "That slope's relative changes, against those of coercive fields: the changes are 39% off; 12 of 14 go the right way. This met our marks.", "Barriers have no measured values. Other dopants weren't checked, nor the effects of vacancies.", "VASP's r²SCAN+rVV10 differs by 1% on 6 barriers (of 228 meV per formula unit on average).", "In undoped crystals, on 24 barriers (of 409 meV per formula unit on average), the differences from the RPA are 3% for r²SCAN+rVV10, 4% for r²SCAN, 8% for PBEsol, 4% for LDA and 2% for HSE06.", "The free path is searched twice, the second time harder, and the lower sound one is kept. ", "Our DFT code warns that the Berry phases' mesh is coarse, but 2×2×4 k-points changed 7 polarisations by 0.2% at most.", "Another quasi-random arrangement of the dopants changed 12 uniform barriers by 4% on average, and 19 meV per formula unit at most."], "starting_state": {"r²SCAN+rVV10": {"a_A": 3.321, "c_A": 5.246, "c_over_a": 1.58, "mean_u": 0.3854, "least_and_most_buckling_of_a_column_A": [0.35, 0.7], "volume_per_cation_site_A3": 25.05, "by_element": {"Ga": {"coordination": 4.0, "bond_A": 1.962, "bader_charge_e": 1.64}, "Yb": {"coordination": 4.0, "bond_A": 2.184, "bader_charge_e": 1.94}, "N": {"coordination": 3.7, "bond_A": 1.994, "bader_charge_e": -1.71}}}, "gap_eV": {"r²SCAN+rVV10": 2.38, "HSE06": 3.18}}, "uniform_reversal": {"by the layered hexagonal structure": {"motion": "Each buckled layer flattens, and buckles the other way.", "barrier_meV_per_formula_unit": {"r²SCAN+rVV10": 299.8, "r²SCAN": 308.3, "PBEsol": 277.5, "LDA": 285.2, "HSE06": 307.6}, "polarisation_uC_per_cm2": {"r²SCAN+rVV10": 115.8, "r²SCAN": 115.5, "PBEsol": 115.9, "LDA": 118.1}, "steepest_slope_as_a_field_there_and_back_MV_per_cm": {"r²SCAN+rVV10": [27.5, 26.1], "r²SCAN": [27.8, 26.3], "PBEsol": [25.6, 24.6], "LDA": [26.6, 25.3]}, "reversed_state's_energy_meV_per_formula_unit": {"r²SCAN+rVV10": 7.6, "r²SCAN": 7.4, "PBEsol": 6.7, "LDA": 7.1}, "r²SCAN+rVV10": {"anions'_mean_travel_against_the_cations_A": 1.205, "effective_charge_of_an_anion_over_that_travel_e": -3.01, "images": {"charge_switched_uC_per_cm2": [0.0, 6.2, 15.1, 29.3, 51.6, 81.3, 115.6, 148.8, 178.3, 201.1, 215.9, 225.2, 231.6], "energy_meV_per_formula_unit": [0.0, 11.8, 47.9, 108.0, 188.0, 265.8, 299.5, 268.3, 193.5, 114.1, 54.4, 19.0, 7.6], "largest_force_left_eV_per_A": 0.03}}, "top": {"r²SCAN+rVV10": {"a_A": 3.462, "c_A": 4.702, "c_over_a": 1.358, "mean_u": 0.5001, "least_and_most_buckling_of_a_column_A": [-0.01, 0.01], "volume_per_cation_site_A3": 24.4, "by_element": {"Ga": {"coordination": 3.7, "bond_A": 1.978, "bader_charge_e": 1.66}, "Yb": {"coordination": 4.7, "bond_A": 2.217, "bader_charge_e": 1.94}, "N": {"coordination": 3.7, "bond_A": 2.023, "bader_charge_e": -1.73}}}, "gap_eV": {"r²SCAN+rVV10": 1.54, "HSE06": 2.29}}}}, "lowest_free_path_found": {"search": "PET-MAD relaxed 10 paths, towards 1 reversed state. The one that was kept, by its r²SCAN+rVV10 top, began as the route by the layered hexagonal structure, taken by single columns. It has 18 high summits in PET-MAD, of which r²SCAN+rVV10 refined 2.", "barrier_meV_per_formula_unit": {"r²SCAN+rVV10": 84.7, "r²SCAN": 79.6, "PBEsol": 79.4, "LDA": 85.0, "HSE06": 75.1}, "r²SCAN+rVV10": {"barrier_eV_per_cell": 4.07, "barrier_over_the_lowest_uniform_one": 0.28, "columns_at_the_top": {"under a fifth of the way": 13, "on their way": 1, "over four fifths of the way": 10}}, "top": {"r²SCAN+rVV10": {"a_A": 3.336, "c_A": 5.296, "c_over_a": 1.587, "mean_u": 0.4899, "least_and_most_buckling_of_a_column_A": [-0.7, 0.72], "volume_per_cation_site_A3": 25.53, "by_element": {"Ga": {"coordination": 3.9, "bond_A": 1.954, "bader_charge_e": 1.64}, "Yb": {"coordination": 4.1, "bond_A": 2.197, "bader_charge_e": 1.95}, "N": {"coordination": 3.7, "bond_A": 1.988, "bader_charge_e": -1.72}}}, "gap_eV": {"r²SCAN+rVV10": 2.09, "HSE06": 2.88}}}, "changes": {"from": "GaN, stress-free", "the barrier to uniform reversal by the layered hexagonal structure, in meV per formula unit": {"r²SCAN+rVV10": -190.4, "r²SCAN": -187.1, "PBEsol": -190.6, "LDA": -201.8, "HSE06": -182.1, "methods_agree_on_the_sign": "yes"}, "the barrier on the lowest free path found, in meV per formula unit": {"r²SCAN+rVV10": -41.5, "r²SCAN": -40.4, "PBEsol": -39.1, "LDA": -41.6, "HSE06": -41.3, "methods_agree_on_the_sign": "yes"}, "the polarisation that reverses by the layered hexagonal structure, in μC/cm²": {"r²SCAN+rVV10": -18.4, "r²SCAN": -18.0, "PBEsol": -17.8, "LDA": -18.5, "methods_agree_on_the_sign": "yes"}}, "r²SCAN+rVV10_structure_at_the_top_by_the_layered_hexagonal_structure": {"cell_A": [[10.386, 0.0, 0.0], [0.0, 11.993, 0.0], [0.0, 0.0, 9.403]], "fractional_positions": {"Ga": "0.9943 0.0081 0.9684; 0.1540 0.2551 0.9702; 0.9991 0.1627 0.2270; 0.1632 0.4127 0.2180; 0.9946 0.0009 0.4740; 0.1530 0.2511 0.4713; 0.9904 0.1701 0.7158; 0.1507 0.4179 0.7217; 0.9962 0.4985 0.9714; 0.0034 0.6710 0.2292; 0.1565 0.9218 0.2216; 0.9945 0.5003 0.4699; 0.1580 0.7529 0.4721; 0.9926 0.6662 0.7131; 0.1558 0.9198 0.7204; 0.3260 0.1730 0.2221; 0.4988 0.4088 0.2260; 0.5081 0.2461 0.4728; 0.3313 0.4959 0.9693; 0.5064 0.7412 0.9650; 0.5045 0.9218 0.2229; 0.5084 0.7519 0.4766; 0.5082 0.9138 0.7196; 0.8392 0.2520 0.9708; 0.6727 0.1587 0.2274; 0.6736 0.9973 0.4735; 0.8322 0.2465 0.4724; 0.6764 0.1630 0.7198; 0.8390 0.4182 0.7184; 0.6718 0.5047 0.9708; 0.8355 0.7470 0.9696; 0.8425 0.9182 0.2293; 0.6733 0.4987 0.4717; 0.8383 0.7523 0.4718; 0.6814 0.6716 0.7155; 0.8393 0.9164 0.7132", "Yb": "0.1502 0.7519 0.9693; 0.3302 0.9996 0.9737; 0.5069 0.2531 0.9828; 0.3330 0.9972 0.4683; 0.3240 0.1743 0.7189; 0.5128 0.4187 0.7201; 0.3335 0.6671 0.2208; 0.3254 0.4882 0.4680; 0.3327 0.6707 0.7185; 0.6779 0.9915 0.9702; 0.8366 0.4119 0.2237; 0.6715 0.6709 0.2259", "N": "0.9987 0.0043 0.2233; 0.1585 0.2481 0.2215; 0.9971 0.1623 0.4742; 0.1418 0.4081 0.4637; 0.9963 0.0064 0.7192; 0.1400 0.2605 0.7211; 0.9953 0.1702 0.9690; 0.1613 0.4193 0.9765; 0.0141 0.5114 0.2213; 0.1562 0.7614 0.2200; 0.0004 0.6634 0.4748; 0.1480 0.9121 0.4692; 0.9965 0.5040 0.7198; 0.1478 0.7582 0.7211; 0.9794 0.6544 0.9677; 0.1475 0.9289 0.9725; 0.3328 0.0045 0.2228; 0.5010 0.2427 0.2280; 0.3289 0.1841 0.4715; 0.5180 0.4086 0.4742; 0.3311 0.9880 0.7195; 0.5183 0.2393 0.7248; 0.3155 0.1807 0.9705; 0.5035 0.4318 0.9700; 0.3329 0.4801 0.2220; 0.5009 0.7671 0.2285; 0.3303 0.6770 0.4713; 0.5178 0.9123 0.4782; 0.3162 0.4882 0.7170; 0.5213 0.7521 0.7132; 0.3414 0.6598 0.9693; 0.5014 0.8970 0.9644; 0.6716 0.9958 0.2252; 0.8354 0.2334 0.2365; 0.6677 0.1604 0.4673; 0.8335 0.4161 0.4738; 0.6750 0.9995 0.7189; 0.8306 0.2530 0.7070; 0.6890 0.1699 0.9791; 0.8351 0.4136 0.9686; 0.6520 0.4913 0.2179; 0.8517 0.7597 0.2358; 0.6717 0.6632 0.4728; 0.8352 0.9177 0.4730; 0.6903 0.5127 0.7251; 0.8380 0.7553 0.7059; 0.6731 0.6682 0.9693; 0.8540 0.9035 0.9697"}}, "run_times": ["one route's r²SCAN+rVV10 relaxations and elastic bands in our DFT code, with starts and steps from PET-MAD (96 atoms): 1,103 s on 4 vCPUs (AMD EPYC).", "a search for paths with PET-MAD, and its r²SCAN+rVV10 saddles in our DFT code (96 atoms): 2,710 s on 8 vCPUs (AMD EPYC).", "a search for paths with PET-MAD, and its r²SCAN+rVV10 saddles in our DFT code (96 atoms): 3,415 s on 16 vCPUs (AMD EPYC).", "r²SCAN+rVV10 single points in our DFT code, with a search for lower electronic states and Bader charges (96 atoms): 332 s on 16 vCPUs (AMD EPYC).", "the phases, bands and saddle relaxed again in r²SCAN, in our DFT code, with steps from PET-MAD (96 atoms): 649 s on 8 vCPUs (AMD EPYC).", "r²SCAN single points in our DFT code, with a search for lower electronic states (96 atoms): 908 s on 8 vCPUs (Intel Xeon).", "the phases, bands and saddle relaxed again in PBEsol, in our DFT code, with steps from PET-MAD (96 atoms): 729 s on 8 vCPUs (Intel Xeon).", "PBEsol single points in our DFT code, with a search for lower electronic states (96 atoms): 741 s on 8 vCPUs (Intel Xeon).", "the phases, bands and saddle relaxed again in LDA, in our DFT code, with steps from PET-MAD (96 atoms): 491 s on 8 vCPUs (AMD EPYC).", "LDA single points in our DFT code, with a search for lower electronic states (96 atoms): 493 s on 8 vCPUs (Intel Xeon).", "HSE06 single points in our DFT code, with a search for lower electronic states (96 atoms): 44 s on one H100.", "r²SCAN+rVV10 single points in our DFT code, with a search for lower electronic states and Berry phases (96 atoms): 336 s on 8 vCPUs (AMD EPYC).", "r²SCAN single points in our DFT code, with a search for lower electronic states and Berry phases (96 atoms): 583 s on 8 vCPUs (Intel Xeon).", "PBEsol single points in our DFT code, with a search for lower electronic states and Berry phases (96 atoms): 1,000 s on 8 vCPUs (Intel Xeon).", "LDA single points in our DFT code, with a search for lower electronic states and Berry phases (96 atoms): 375 s on 8 vCPUs (Intel Xeon)."]}